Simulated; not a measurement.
{"formula": "Sr3UO2(TeO3)4", "space_group": "C2/c", "property": "spin–orbit splittings at the band edges", "method": {"name": "r²SCAN with spin–orbit coupling", "program": "dft", "known_error": "In our tests on 11 semiconductors with no atom heavier than tellurium, r²SCAN's split-off energies were typically 5% under the measured ones (in Carrier and Wei, arXiv:cond-mat/0403409), while its gaps are usually too narrow, and its spin splittings have had only one test against measurement (Sakano et al., arXiv:1205.3005)."}, "notes": ["The bands, and so the gap, were made self-consistent with spin–orbit coupling, with no atom moved.", "The crystal has an inversion, which with time reversal keeps every level twofold, so no band's spins are split.", "Coordinates of k are in the reciprocal axes of the conventional cell.", "The remaining notes are on the crystal's structure and ground state.", "Where empty 5f levels set the gap, that in r²SCAN can be far narrower than a hybrid functional's, and we haven't tested it against measurement.", "With spin–orbit coupling a gap in r²SCAN is usually too narrow, so it needn't be nearer the real one than the gap without."], "caution": "The crystal's structure or ground state is in some doubt; see the notes after the results.", "structure": {"cell": {"a": 20.728, "b": 5.677, "c": 13.18, "beta": 93.81}, "sites": [["Sr", "4e", 0, 0.7205, 0.25], ["Sr", "8f", 0.0602, 0.2319, 0.057], ["U", "4c", 0.25, 0.25, 0], ["Te", "8f", 0.1009, 0.2759, 0.3708], ["Te", "8f", 0.1735, 0.2894, 0.6624], ["O", "8f", 0.0407, 0.4933, 0.4136], ["O", "8f", 0.0445, 0.0202, 0.3838], ["O", "8f", 0.0883, 0.3653, 0.2341], ["O", "8f", 0.0917, 0.169, 0.6343], ["O", "8f", 0.1699, 0.4752, 0.0592], ["O", "8f", 0.1929, 0.1562, 0.8965], ["O", "8f", 0.2172, 0.0517, 0.5938]], "relaxed_in": "r²SCAN", "starting_structure": "a measured one from the Crystallography Open Database"}, "values": {"r²SCAN_gap_without_the_coupling_eV": 2.22, "r²SCAN_gap_with_the_coupling_eV": 2.1, "valence_top_at": "near k = (0.06, 0.39, 0)", "conduction_bottom_at": "zone-boundary point k = (1, 0, 0)", "valence_spin_splitting_meV": 0, "valence_spin_splitting_coefficient_α_eV_Å": 0, "conduction_spin_splitting_meV": 0, "conduction_spin_splitting_coefficient_α_eV_Å": 0}, "ground_state": {"method": "r²SCAN", "program": "dft", "energy_above_hull_meV_per_atom": 0, "magnetic_order": "none"}, "notes_on_the_results": {"notes": ["Without the coupling, neither edge is a threefold level that lies clear of the other bands, so no split-off energy is given.", "The remaining notes are on the crystal's structure and ground state.", "The ground state's band edges weren't searched for again with spin–orbit coupling, so its gap with that may be too wide."]}, "run_times": {"this_property": ["r²SCAN+SOC single point with band energies (44 atoms, 15 k-points, with a search for the band edges over many further k-points): 54 s on 16 vCPUs (AMD EPYC)."]}}